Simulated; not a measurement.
{"formula": "RbO2H2F", "space_group": "P-42_1m", "property": "refractive index and optical absorption", "method": {"name": "r²SCAN by independent particles, moved to HSE06's gap, without excitons, local fields, phonons or spin–orbit coupling", "program": "dft", "known_error": "In our tests on 54 crystals with direct gaps over 1.2 eV, it missed the refractive index measured below the gap by 3% on average, while Abbe numbers were about a quarter too high, and absorption near the edge was often only half the measured."}, "notes": ["The onsets share the error of HSE06's gap. In our tests on 19 crystals other than halides to which it gave over 6 eV, HSE06 missed the measured gap, mostly an edge of absorption, by 0.65 eV on average, and was usually too narrow.", "The remaining notes are on the crystal's structure and ground state.", "The gap in r²SCAN is typically 20 to 30% too narrow, by our tests."], "structure": {"cell": {"a": 12.062, "c": 4.346}, "sites": [["Rb", "2a", 0, 0, 0], ["Rb", "2c", 0, 0.5, 0.2679], ["Rb", "4e", 0.2355, 0.7355, 0.2547], ["O", "8f", 0.0022, 0.2122, 0.3599], ["O", "8f", 0.0083, 0.2179, 0.6937], ["H", "8f", 0.038, 0.7147, 0.7361], ["H", "8f", 0.0682, 0.2585, 0.3007], ["F", "4e", 0.1124, 0.6124, 0.7782], ["F", "4e", 0.3344, 0.8344, 0.7615]], "relaxed_in": "r²SCAN", "starting_structure": "a measured one from the Crystallography Open Database"}, "values": {"refractive_index_at_long_wavelengths": 1.44, "electronic_permittivity": 2.07, "refractive_index_at_589_nm": 1.45, "refractive_index_at_589_nm_by_polarisation": {"across c": 1.42, "along c": 1.49}, "birefringence_at_long_wavelengths": 0.07, "birefringence_at_589_nm": 0.072, "abbe_number": 95, "onset_of_direct_absorption_at_1_per_μm_eV": 6.7, "onset_above_band_gap_eV": 0.07, "onset_of_direct_absorption_at_10_per_μm_eV": 9.93, "direct_absorption_at_589_nm_per_μm": 0, "efficiency_of_an_ideal_solar_cell_0.5_μm_thick_by_direct_absorption_percent": 0.0}, "ground_state": {"method": "r²SCAN", "program": "dft", "energy_above_hull_meV_per_atom": 146, "magnetic_order": "none"}, "notes_on_the_results": {"notes": ["Every transition is moved up by 1.68 eV, which makes the least direct gap 6.66 eV, as in HSE06. The band gap in HSE06 is 6.63 eV, and without phonons nothing is absorbed between the two.", "The transition across r²SCAN's least direct gap, at Z, is weak: its Kane energy 2|p|²/m is 0.37 eV, as a mean over polarisations (0.56 across c and 0.00 along c). That is summed over the 2 transitions within about 0.03 eV of the lowest. No transition at that point up to 3.0 eV higher has a mean Kane energy of 1 eV.", "Some polarisation reaches 1 per μm at 6.68 eV, and at 6.96 eV all of them do, a spread of 0.28 eV. By axis, it is first reached at 6.68 eV across c and 6.96 eV along c.", "Up to 14 eV, the mean ε₂, smoothed by 0.1 eV, has peaks of 0.17 at 7.3 eV and 2.2 at 11.0 eV."]}, "run_times": {"this_property": ["HSE06 single point with band energies (48 atoms, 12 k-points, bands at 5 k-points): 39 s on 16 vCPUs (AMD EPYC).", "r²SCAN single point with independent-particle optics (48 atoms, 32 k-points, 258 bands, k·p interpolation between the k-points): 3.6 min on 4 vCPUs (AMD EPYC).", "r²SCAN single point with independent-particle optics (48 atoms, 32 k-points, 1 k-point for the optics, 88 empty bands): 27 s on 16 vCPUs (AMD EPYC).", "Together these used 32 vCPU-minutes."]}}